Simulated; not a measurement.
{"material": "amorphous Al₄₉P₃₀B₂₁ oxide", "nominal_atomic_percent": {"Al": 17.5, "B": 7.5, "O": 64.29, "P": 10.71}, "how_its_cells_were_made": "The learned potential PET-MAD-S 1.6 cooled 6 melts of about 101 atoms (starting temperature 3500 to 4500 K) at 97 to 120 K/ps, with its pressure corrected to DFT's, to 45% of their starting temperature, and then to 300 K in a few ps. VASP, in r²SCAN+rVV10 without spin, then relaxed each glass's atoms and volume at 0 K. Springs kept the hot anions from pairing. So fast a quench leaves more disorder than a real glass has, and the composition may really crystallise or unmix.", "cell": "Number 4 of 6. One cell's values scatter about the glass's.", "atoms_in_the_cell": {"Al": 18, "B": 7, "O": 65, "P": 11}, "structure": {"method": "A learned potential's quench, last relaxed in r²SCAN+rVV10 by our DFT code.", "cubic_cell_side_angstrom": 10.825, "positions_angstrom": {"Al": [[2.67, 9.71, 0.33], [0.38, 0.47, 5.49], [4.24, 6.92, 0.35], [2.52, 0.0, 2.86], [6.84, 6.86, 2.2], [4.65, 10.71, 6.49], [8.23, 9.75, 10.65], [10.0, 1.21, 9.31], [10.57, 4.07, 9.91], [4.97, 7.88, 6.31], [3.15, 5.07, 6.22], [6.91, 3.77, 3.08], [10.08, 8.53, 6.89], [7.1, 0.3, 8.5], [7.09, 10.0, 2.88], [0.13, 8.62, 1.68], [2.51, 9.21, 4.89], [4.5, 8.14, 2.68]], "B": [[0.86, 3.42, 2.53], [2.33, 1.92, 1.09], [2.91, 2.23, 9.68], [5.99, 8.35, 9.38], [4.3, 0.33, 9.17], [9.58, 7.13, 3.34], [4.23, 6.83, 8.39]], "O": [[7.75, 0.06, 6.87], [4.41, 4.82, 5.04], [2.49, 2.76, 0.04], [3.74, 6.53, 7.11], [1.99, 2.26, 8.64], [1.4, 9.8, 1.74], [6.4, 5.39, 3.67], [9.07, 4.64, 10.61], [10.47, 6.26, 4.1], [5.69, 7.86, 10.54], [0.32, 10.7, 9.3], [7.87, 10.13, 4.48], [3.64, 10.17, 9.72], [3.54, 9.43, 3.47], [1.58, 10.66, 4.4], [10.24, 8.4, 8.64], [9.99, 9.11, 0.11], [5.36, 0.95, 5.29], [0.58, 6.96, 1.3], [5.65, 2.74, 3.58], [3.83, 6.34, 9.53], [10.54, 2.43, 10.33], [1.51, 2.28, 2.17], [7.38, 6.21, 0.59], [3.67, 9.21, 6.22], [5.3, 0.08, 8.18], [3.64, 8.46, 1.1], [2.9, 0.68, 1.16], [5.46, 3.98, 7.71], [7.98, 3.98, 7.57], [6.75, 4.41, 9.79], [8.41, 8.52, 6.34], [0.01, 7.03, 6.42], [1.03, 1.87, 6.37], [6.9, 2.1, 8.79], [9.53, 1.97, 7.73], [6.06, 9.32, 6.04], [2.91, 3.46, 6.76], [9.86, 1.37, 4.71], [8.42, 3.2, 3.78], [6.29, 8.45, 2.83], [7.23, 3.85, 1.36], [5.26, 7.85, 8.21], [1.49, 8.7, 10.12], [8.52, 0.32, 9.62], [7.93, 10.11, 1.42], [3.6, 1.34, 3.55], [1.61, 5.42, 5.42], [0.87, 4.61, 1.91], [3.24, 0.93, 6.91], [0.09, 3.4, 3.7], [6.16, 6.48, 5.95], [4.12, 1.66, 9.51], [8.44, 6.6, 2.92], [0.02, 9.95, 6.43], [9.7, 3.66, 5.83], [4.57, 7.2, 4.39], [2.84, 5.86, 1.03], [7.03, 9.3, 9.29], [0.93, 5.25, 10.34], [5.83, 0.39, 2.88], [5.09, 6.57, 1.87], [1.61, 7.76, 4.63], [10.0, 8.4, 3.08], [10.39, 4.3, 8.13]], "P": [[0.15, 9.22, 9.67], [5.41, 5.92, 4.75], [1.37, 5.73, 0.89], [6.64, 3.54, 8.44], [0.72, 6.63, 5.15], [5.09, 1.34, 3.82], [7.57, 9.72, 5.9], [2.34, 2.12, 7.1], [9.7, 2.85, 4.46], [7.65, 4.78, 0.22], [9.43, 3.43, 7.37]]}}, "density": {"method": "The volume that VASP's r²SCAN+rVV10 gave after the learned potential's quench.", "known_error": "It was 4% from the measured density (root mean square) in 45 oxide glasses and dense films.", "g_per_cm3": 2.54}, "thermal_conductivity": {"method": "Calculated by the harmonic theory of Allen and Feldman, in r²SCAN+rVV10 without spin, by our plane-wave PAW DFT code. That relaxed the cell's atoms again at its volume, to 0.003 eV/Å, and found its force constants by perturbation theory, at 500 eV and Γ. They were interpolated to 4×4×4 wavevectors, with the long-ranged forces of the Born charges. A mode's diffusivity sums its couplings to the others by the heat flux, and we gave that sum's delta function a Gaussian's standard deviation of 1.6 meV, which is four spacings of the lower half of the modes. The modes have Bose–Einstein statistics, and the structure is frozen at every temperature. Anharmonicity, the long free paths of sound waves, any electrons' heat and a film's interfaces are left out.", "known_error": "It usually reads low, and it failed its check on films. For about 55 bulk oxide glasses at room temperature, it gave a median 0.8 of the measured value, and 0.65 to 1.1 for eight in ten. About a quarter of those were measured as diffusivities, which we multiplied by our own heat capacities. For 19 oxide and nitride films the median was 0.8 too, but that range was 0.5 to 1.6, and it predicted the changes between one laboratory's films no better than assuming none. In–Zn and In–Ga–Zn oxides read 0.45 to 0.75, and no oxide of Hf or Zr could be checked. Other temperatures are nearly unchecked, and the cold values can be much lower still, as Si₃N₄'s was at 100 K.", "at_300_k_w_per_m_k": 0.891, "along_x_y_and_z_at_300_k_w_per_m_k": [0.899, 0.696, 1.08], "by_temperature_w_per_m_k": {"100 K": 0.43, "150 K": 0.604, "200 K": 0.73, "250 K": 0.822, "300 K": 0.891, "400 K": 0.984, "500 K": 1.04, "600 K": 1.08}}, "dielectric_response": {"method": "Perturbation theory in r²SCAN+rVV10 by our DFT code, on a shifted 2×2×2 mesh, with the ions' part from the harmonic modes at Γ. One soft mode can dominate that part in a cell.", "known_error": "These weren't themselves checked against measurements. In 356 oxide cells both constants were a median 2% above those of a method in VASP, whose static constant erred by about 25% against measured oxides. That one was 1.6 to 1.8 times too high for five of nine films with much La or Zr, and only 0.4 to 0.6 of the four highest measured constants, those of Nb₂O₅, SrTa₂O₆, LaLuO₃ and a bismuth borate.", "electronic_dielectric_constant": 2.37, "static_dielectric_constant": 5.02, "mean_born_charges_e": {"Al": 2.8, "B": 2.21, "O": -1.61, "P": 3.55}}, "run_times": ["r²SCAN+rVV10 relaxation, perturbation theory with a field and Allen–Feldman sums in our DFT code (101 atoms): 354 s on 16 vCPUs (AMD EPYC)."]}